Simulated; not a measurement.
{"formula": "SrRhSi2", "space_group": "Cmcm", "property": "relaxed structure and formation energy", "method": {"name": "r²SCAN", "program": "dft", "known_error": "On alloys and other crystals with few anions or none in our tests, it missed measured formation enthalpies by 0.05 eV per atom and volumes by 1.5% on average. Its competing phases and elements may have used any of our builds. Put on one zero, their energies agreed within 0.13 meV per atom in nine of ten, but about one magnetic run in fifty ended in another state."}, "notes": ["The hull is built from a list of measured and predicted phases of these elements, in the same method. Most of those were relaxed by a learned potential and then loosely by DFT, which in a few left the potential's cell as it was.", "In our tests the cohesive energies of 22 transition metals missed by 0.4 eV per atom on average, and a compound carries its elements' errors in proportion.", "The states at the Fermi level are averaged over about 0.1 eV.", "The formation energy is relative to fcc Sr (ferromagnetic in r²SCAN, unlike the real metal; the moments lower that metal by about 8 meV per Sr atom), fcc Rh and diamond Si."], "caution": "Some of these results are doubtful; see the notes after them.", "values": {"formation_energy_eV_per_atom": -0.711, "energy_above_hull_meV_per_atom": 62, "cohesive_energy_eV_per_atom": 4.85, "band_gap_eV": 0.0, "states_at_fermi_level_per_eV_per_atom": 0.32, "unenhanced_sommerfeld_coefficient_mJ_per_K2_per_mol_of_atoms": 0.77, "density_g_per_cm3": 5.13, "volume_Å3_per_atom": 19.98, "magnetic_order": "none", "dimensions_of_bonding": 3, "is_polar": false, "nearest_neighbours_Å": {"Rh–Si": 2.43, "Sr–Rh": 3.16}, "neighbours": {"Sr": "3 Rh (1 at 3.16 and 2 at 3.35 Å), 10 Si (4 at 3.23, 2 at 3.39 and 4 at 3.63 Å) and 4 Sr (2 at 3.65 and 2 at 4.00 Å) [2 more Rh at 3.90 Å]", "Rh": "6 Si (2 at 2.43 and 4 at 2.44 Å) and 3 Sr (1 at 3.16 and 2 at 3.35 Å)", "Si": "3 Rh (1 at 2.43 and 2 at 2.44 Å), 3 Si (1 at 2.65 and 2 at 2.72 Å) and 5 Sr (2 at 3.23, 1 at 3.39 and 2 at 3.63 Å)"}, "shortest_distances_of_other_pairs_Å": {"Rh–Rh": 4.0}, "lowest_mixture_of_other_formulas": [{"formula": "SrRh2Si2", "space_group": "I4/mmm", "share_of_atoms": 0.625, "formation_energy_eV_per_atom": -0.983, "structure_is_by_analogy": true}, {"formula": "SrSi2", "space_group": "P4_132", "share_of_atoms": 0.375, "formation_energy_eV_per_atom": -0.424, "structure_is_from": "the Materials Project"}], "energy_above_that_mixture_meV_per_atom": 62}, "structure": {"cell": {"a": 3.997, "b": 11.71, "c": 6.829}, "sites": [["Sr", "4c", 0, 0.0548, 0.25], ["Rh", "4c", 0, 0.7846, 0.25], ["Si", "8f", 0, 0.3216, 0.0563]], "relaxed_in": "r²SCAN", "before_relaxation": {"source": "a guess, made by putting other elements into a known structure and scaling its cell", "space_group": "Cmcm", "cell": {"a": 4.049, "b": 10.358, "c": 7.338}, "sites": [["Sr", "4c", 0, 0.064, 0.25], ["Rh", "4c", 0, 0.7862, 0.25], ["Si", "8f", 0, 0.3502, 0.0491]]}}, "notes_on_the_results": {"notes": ["DFT reaches this structure both by itself and after a learned potential has taken the relaxation's first steps. No distortion of lower symmetry was looked for, except any that an order of spins or orbitals brings, so the crystal may be unstable against one.", "Another structure of this formula, one from Alexandria in space group P2_1/m, lies 44 meV per atom below the crystal. That structure has a formation energy of −0.755 eV per atom and 19.3 Å³ per atom, and is listed with 8 atoms in its primitive cell. On its own mesh of k-points, that structure's gap is zero in r²SCAN.", "No moments survive from a start with parallel spins."]}, "run_times": {"relaxation_and_ground_state": ["The learned potential PET-MAD, first guess at the structure, which DFT may not use (8 atoms): 17 s on 4 vCPUs (AMD EPYC).", "r²SCAN single point, 5 runs (8 atoms): from 15 s (72 k-points, spin-polarised) to 24 s (540 k-points) on 4 vCPUs (Intel Xeon), summing to 85 s.", "r²SCAN relaxation, 2 runs (8 atoms): 5 s (240 k-points, 6 steps) and 7 s (540 k-points, 4 steps) on 16 vCPUs (AMD EPYC).", "r²SCAN relaxation, 2 runs (8 atoms): 11 s (96 k-points, 3 steps) and 27 s (120 k-points, 7 steps) on 4 vCPUs (Intel Xeon).", "r²SCAN single point with band energies (8 atoms, 300 k-points, bands at 244 k-points): 4 s on 16 vCPUs (AMD EPYC).", "Together these used 14 vCPU-minutes."]}}